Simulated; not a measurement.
{"formula": "NaBa2AcSe4", "space_group": "P2/m", "property": "band gap", "method": {"name": "HSE06, without phonons or spin–orbit coupling, but for the values that name the coupling", "program": "dft", "known_error": "In our tests on 150 semiconductors to which it gave 1 to 4 eV, HSE06 missed the measured gap by 0.3 eV on average, and was up to about 1 eV too narrow in ionic ones."}, "notes": ["HSE06's band edges were sought on its k-mesh, at points where the ground state's bands lie at or near their edges, and where its own levels pointed to a narrower gap. So a place that symmetry doesn't fix is usually taken from those bands, and is only rough.", "The change that spin–orbit coupling makes to the gap is from HSE06 made self-consistent with it.", "In our tests on 16 gaps under 4 eV, HSE06 with the coupling was 0.2 eV narrower than measured on average, and it can be 1 eV narrower in an ionic crystal.", "Coordinates of k are in the reciprocal axes of the conventional cell."], "structure": {"cell": {"a": 7.781, "b": 4.578, "c": 7.864, "beta": 108.97}, "sites": [["Na", "1a", 0, 0, 0], ["Ba", "1f", 0, 0.5, 0.5], ["Ba", "1g", 0.5, 0, 0.5], ["Ac", "1e", 0.5, 0.5, 0], ["Se", "2m", 0.2566, 0, 0.7669], ["Se", "2n", 0.2527, 0.5, 0.2387]], "relaxed_in": "r²SCAN+rVV10", "starting_structure": "a calculated one from the Alexandria database"}, "values": {"band_gap_eV": 2.28, "gap_type": "indirect, but nearly direct", "valence_top_at": "near k = (0, 0.11, 0)", "conduction_bottom_at": "Γ", "least_direct_gap_eV": 2.3, "least_direct_gap_at": "Γ", "band_gap_with_spin_orbit_eV": 2.17, "gap_type_with_spin_orbit": "direct, or nearly so", "least_direct_gap_with_spin_orbit_eV": 2.17}, "ground_state": {"method": "r²SCAN+rVV10", "program": "dft", "energy_above_hull_meV_per_atom": 32, "band_gap_eV": 1.82, "band_gap_with_spin_orbit_eV": 1.73, "magnetic_order": "none"}, "notes_on_the_results": {"notes": ["At their nearest, the two edges' k-points lie 0.15 Å⁻¹ apart."]}, "run_times": {"this_property": ["HSE06 single point with band energies, 2 runs (8 atoms): 15 s (45 k-points, bands at 9 k-points) and 18 s (18 k-points, bands at 1 k-point) on 16 vCPUs (AMD EPYC).", "HSE06+SOC single point with band energies (8 atoms, 18 k-points, bands at 1 k-point): 2.5 min on 32 vCPUs (AMD EPYC).", "Together these used 89 vCPU-minutes."]}}